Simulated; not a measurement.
{"formula": "HfZrO4", "space_group": "P-1", "property": "point defect", "of": {"defect": "Al on Hf's site"}, "method": {"name": "r²SCAN supercell at one k-point, searched from several starting structures in PBEsol, relaxed in VASP, given its energies by single points in our DFT code, corrected for its size, and set against HSE06's band edges, with VASP's changes of energy in a larger supercell of 144 atoms", "program": "VASP 6.6.1 for the supercells' structures, with our DFT code for their energies, our DFT code for the band edges and the permittivity, and pydefect 0.10.1 for the correction", "known_error": "Twenty-four acceptors' levels were 0.26 eV from measured ones on average, and mostly too deep, and localised holes were up to 0.8 eV too deep; formation energies were 0.5 eV off for Schottky and Frenkel pairs, nearly all in halides, and a like calculation of neutral oxygen vacancies was 0.8 eV off; those tests had no larger supercell, with which 21 acceptors' error fell from 0.22 to 0.16 eV. All those tests but the oxygen vacancies' had VASP's energies for the supercells, and not our DFT code's. The cells weren't relaxed again in our DFT code, which would usually change the energies only slightly. A capture's relaxation and emission peak are more sensitive to that."}, "notes": ["Charges from +1 to −1 were calculated, in a supercell of 72 atoms whose images lie 9.5 Å apart. There, at one mean-value k-point, away from Γ, VASP relaxed 28 defect structures with PBEsol, and then, with r²SCAN, the best at each charge that the defect held. A relaxation stops, often at its first step in the second functional, once it is predicted to gain under 4 meV more in the first or 8 meV in the second, and that gain is counted. One that runs out of steps may have up to 50 meV left. The size correction (after Kumagai and Oba) uses a static permittivity of 16 to 21 by axis.", "The remaining notes are on the crystal's structure and ground state.", "The gap in r²SCAN is typically 20 to 30% too narrow, by our tests."], "caution": "Some of these results are doubtful; see the notes after them.", "structure": {"cell": {"a": 5.134, "b": 5.204, "c": 5.313, "alpha": 89.89, "beta": 80.57, "gamma": 89.85}, "sites": [["Hf", "2i", 0.223, 0.4588, 0.2084], ["Zr", "2i", 0.2246, 0.0427, 0.7095], ["O", "2i", 0.0505, 0.7553, 0.9783], ["O", "2i", 0.052, 0.7404, 0.4781], ["O", "2i", 0.429, 0.1673, 0.3436], ["O", "2i", 0.4319, 0.3343, 0.8448]], "relaxed_in": "r²SCAN", "starting_structure": "an ordered model of a disordered alloy, made by putting other elements into a structure from the Materials Project or the Crystallography Open Database and relaxing it with the learned potential PET-OMat"}, "values": {"host_band_gap_eV": 5.38, "stable_charges": [1, 0, -1], "transition_levels": [{"charges": "+1/0", "above_valence_band_eV": null, "below_conduction_band_eV": null}, {"charges": "0/-1", "above_valence_band_eV": 1.11, "below_conduction_band_eV": 4.27, "kind": "hole localised at the defect"}], "formation_energy_with_fermi_level_at_valence_band_top_eV": {"+1": 1.64, "0": 2.68, "-1": 3.79}, "formation_energy_with_fermi_level_in_mid_gap_eV": 1.1, "growth_for_these_energies": {"favours_the_defect": "most", "chemical_potentials_from_elements_at_0_K_eV": {"Al": -6.62, "Hf": -9.21}, "in_equilibrium_with": ["O₂ gas at 1000 K and 1 bar", "solid ZrO₂ from the Materials Project", "solid Al₂O₃ from the Materials Project"]}, "unpaired_electrons": {"+1": 0, "0": 1, "-1": 0}, "capture_of_a_carrier": {"charge_before": 0, "captures": "electron", "zero_phonon_line_eV": 4.27, "relaxation_energy_eV": 1.21, "mean_phonon_energy_meV": 53, "huang_rhys_factor": 23.0, "classical_barrier_to_nonradiative_capture_eV": 1.92, "emission_peak_if_radiative_eV": 3.06, "emission_width_at_300_K_eV": 0.68}}, "ground_state": {"method": "r²SCAN", "program": "our DFT code", "energy_above_hull_meV_per_atom": 0, "magnetic_order": "none"}, "notes_on_the_results": {"notes": ["Aligned by the mean electrostatic potential, HSE06's valence-band top lies 0.69 eV below r²SCAN's, and its conduction-band bottom 0.40 eV above r²SCAN's, whose gap is 4.29 eV with the supercell's settings. These values leave out spin–orbit coupling, which hardly changes the ground state's gap. Unless it is said below, a deep level stays put while those edges move, so its depth changes by that edge's shift.", "The formation energies and levels are from single points in our DFT code with r²SCAN, at the same k-point, on the structures that VASP relaxed: the perfect cell's and the defect's at charges of +1, 0 and −1, and also as the trapped hole distorts it. The elements' energies are our DFT code's too, as the chemical potentials are. The structures, the spins, the orbitals that decide which states count, the changes in the larger supercell and the relaxation that follows a capture are VASP's. So are r²SCAN's own gap and band edges above, and the energy by which the perfect crystal traps a carrier, which therefore compares only roughly with the energies here.", "With r²SCAN, VASP also relaxed the states that are stable or nearly so in a larger supercell, of 144 atoms whose images lie 12.4 Å apart, and corrected them likewise. That changed their energies by +0.07 eV at +1, +0.01 eV at 0 with the hole trapped and +0.03 eV at −1. The results include those changes, while the structures, the relaxation that follows a capture and any other state's energy are the first cell's. Counting from the valence-band top, the first cell alone gave (+1/−1) at 1.09 eV.", "The level (+1/0) isn't settled, since if the localised hole comes out too deep, it comes out too near the valence band. The crossing (+1/−1) doesn't depend on that, and lies 1.07 eV above the valence-band top. At the level (0/−1) the hole is localised on a single O (one with 1 Al and 2 Zr neighbours). Its energy is taken from the orbital that it empties, in the distorted cell with that orbital filled, since r²SCAN would spread it out, and moves with the valence-band top from r²SCAN to HSE06.", "At a charge of −1, it has 6 O at 1.87 to 2.14 Å, where Hf had 7 O at 2.04 to 2.25 Å. At a charge of +1, it has 6 O at 1.82 to 2.33 Å, where Hf had 7 O at 2.04 to 2.25 Å, and lies 0.4 Å off the site, and one O atom has moved 1.1 Å off its site. At a charge of 0 the defect has the localised hole. 76% of its orbital is on one O. The O's bond to Al, of 1.96 Å, lengthens by 0.08 Å, and its 2 bonds to Zr, of 2.10 to 2.15 Å, lengthen by between 0.15 and 0.22 Å.", "At a charge of 0 the defect can capture an electron from the conduction-band bottom, which frees 4.27 eV. The atoms then move, by 2.4 amu^½ Å in mass-weighted distance, and give 1.21 eV to phonons, so the emission peaks at 3.06 eV. Of that relaxation, 0.35 eV is the correction for the cell's size, mostly for the ions' polarisation beyond it. The motion and its forces are only those within the cell. By the forces that set off that motion, the phonons' mean energy is 53 meV, and so the Huang–Rhys factor is 23. That makes the band 0.60 eV wide at half its height in the cold, and 0.68 eV at 300 K. The two states' parabolas cross 1.9 eV up, which is the classical barrier to capture without light. Any error in HSE06's gap passes into these energies. Stiff modes rule the phonons' mean energy, so the Huang–Rhys factor is a lower bound. The electron is taken from its band's edge, though by this method it first traps itself in this crystal, by 0.17 eV, which would lower the zero-phonon line by as much. In our tests in GaN, this method's emission peaks were 0.15 to 0.9 eV too low.", "By this method a hole also traps itself in the perfect crystal, by 0.35 eV, so no more than the rest of its depth binds it to the defect.", "These numbers aren't settled, and are only for information. Counted from the valence-band top, the runs put the level (+1/0) at 1.04 eV.", "O₂ is taken as no richer than at 1000 K and 1 bar, and all else is at 0 K. With the Fermi level less than 1.59 eV below the conduction-band bottom its energy is below zero, so it would form until it had pushed the Fermi level back.", "The charge 0 is stable by only 0.03 eV, which is within this method's error, so it may not be stable at all. This Al has no valence electron left to give once the defect's charge is −1, so at +1 the further holes are on the host's atoms, some of which may have formed a new bond. Only the nearest neighbours are listed, so longer bonds may be left out. HSE06 often makes so wide a gap too narrow, by a few tenths of an eV or, in the widest, by over 2 eV, so levels may lie further from one edge or both than is given, and one just inside the true gap may be missed. The edges' error also passes into the formation energies of charged states, and of those with a shallow or localised carrier."]}, "run_times": {"this_property": ["Our DFT code, r²SCAN single point, 6 runs: from 6 s (12 atoms, 72 k-points) to 80 s (72 atoms, 1 k-point, spin-polarised) on 4 vCPUs, summing to 3.9 min.", "Our DFT code, HSE06 single point with band energies (12 atoms, 48 k-points, bands at 5 k-points): 41 s on 16 vCPUs (AMD EPYC).", "Our DFT code, r²SCAN single point with band energies, 2 runs (12 atoms, 160 k-points): 9 s (bands at 4 k-points) and 31 s (bands at 16 k-points) on 4 vCPUs.", "Our DFT code, r²SCAN DFPT Γ-point phonons, permittivity and Born charges with their ground state (12 atoms, 72 k-points, further k-points of its own for the field's response): 25 s on 16 vCPUs (AMD EPYC).", "pydefect, finite-size charge corrections, 40 runs: 2 to 3 s each on 4 vCPUs, summing to 88 s.", "Its runs, timed or not, include those on the perfect crystal, and any on an element, but not those behind its hull of competing phases."]}}